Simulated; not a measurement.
{"film": "amorphous In–Ga–Zn oxide (In:Ga:Zn = 4:1:1)", "defect": "an oxygen vacancy", "method": "Plane-wave PAW DFT in VASP 6.6.1, with the potentials In_d, Ga_d_GW, Zn, O and H, at 450 eV, in a periodic amorphous cell of about 72 metal atoms, made self-consistent at the one k-point (¼, ¼, ¼). Each run begins with a rough one in PBEsol, which in a charged cell gives a BRMIX warning, as it starts from neutral atoms. Every run is a single point at a structure that r²SCAN relaxed in our DFT code, in a cell that a learned potential had quenched. A defect's structure is a minimum from a search about one site. It needn't be the lowest there, nor its charge the stable one. The cell has one defect for about 100 O, and a uniform background cancels any charge. Its O are matched to the perfect film's by the least movement, which also names any vacant site, and a distance from the defect is from the nearest of that site and its H. The O K edge is the absorption of X-rays by one O's 1s electron, in the dipole approximation, as the mean of three polarisations. The cell is made self-consistent, without spin, with a whole 1s electron or half of one taken from that O and from the cell, in the meta-GGA r²SCAN or LAK. With that density held, the empty levels are found at four special k-points. A line's energy is its level, plus the cost in total energy of the whole hole in the same functional, plus one constant for each method, which puts crystalline ZnO's highest peak at 537.6 eV, the median of seven published spectra, which span 1.1 eV. Lines are Gaussians, 1 eV wide at half height, and there are no vibrations or excitations of a second electron. Everything is for 528 to 548 eV. The edge is where the cross-section first reaches 0.25 Mb, the mean energy is weighted by it, and a peak is a maximum that stands out by 3% of the highest. An initial-state shift is the depth of r²SCAN's 1s level with no hole, less the mean in the perfect cell. For that, the levels of the half of the atoms that lie furthest from the defect are aligned with the perfect cell's. The O is the hydroxyl's, or at a vacancy the one within 4 Å whose level the vacancy changes most, up or down. It's compared with the O at the same site of the perfect film. A film's spectrum would be the mean over all its O. In, Ga and Zn count as bonded to O within 2.65, 2.35 and 2.5 Å, and to H within 2.45, 2.2 and 2.25, and H to O within 1.3.", "film's_making": "The film is modelled by 7 cubic, periodic and stoichiometric cells of 174 atoms, with no surface and no hydrogen of their own. A learned potential cooled each from a melt, at 10 K/ps from 1,900 to 700 K, at no pressure. 1 more of this film's cells was dropped for beginning to crystallise. r²SCAN relaxed the cells to zero pressure, though a cube keeps a shear stress of about 1 GPa, and aged them: it put a vacancy (neutral, and +2) or a proton at each O, or a hydride beside each metal atom, relaxed, undid that and relaxed again, and kept any form that was over 0.04 eV lower with no O–O or metal–metal bond. A wider search can still find lower ones. A sputtered or ALD film isn't made so, and its structure may differ.", "known_errors": "At three sites in r²SCAN with a whole hole, a 3×3×3 mesh in place of the four k-points changed the cross-section by 1% on average, and moved the edge and peaks by at most 0.1 eV, though a faint peak can come or go. No larger cell was tried, and no second code has repeated a spectrum.", "lab_check": "Six measured peaks of crystalline β-Ga₂O₃, In₂O₃ and Mg(OH)₂ were compared with our nearest ones. On the scale that we had fixed beforehand, from the highest peaks of ZnO and MgO, r²SCAN's with a whole hole were 1.0 eV off on average, or 30% of the peaks' spacing, which misses our bar of 15%. That matched different peaks of MgO, so after seeing the spectra we set the scale here on ZnO alone. On it the miss is 0.5 eV (15%) with a whole hole in either functional, which is no fresh test. Half a hole does as well on the oxides, but gives no separate first peak in the hydroxide. The heights weren't checked, and we found no measured spectrum of a film like these or of a defect.", "series": "O K edges: oxygen vacancies in amorphous In–Ga–Zn oxide (In:Ga:Zn = 4:1:1)", "cell": {"name": "cell 7, site 130", "atoms_with_no_defect": "In48 Ga12 Zn12 O102", "side_Å": 13.24, "film's_density_g/cm³": 6.37}, "charge": "0", "metals_about_the_vacant_site_in_the_perfect_film": "In4", "atoms_within_4_Å_of_the_defect_or_described_below,_by_their_numbers_in_this_cell,_xyz_in_Å": "the vacant site: 0.00 0.00 0.00; In 4: -0.81 -1.30 -0.52; In 22: 1.29 0.64 -1.29; In 26: -0.90 1.36 1.20; O 138: 1.05 0.88 1.95; In 40: 1.94 -1.10 1.45; O 125: 0.73 -2.63 0.34; O 161: 0.80 2.61 -0.58; O 110: 2.76 -0.52 -0.37; O 134: -2.47 -0.17 -1.62; O 113: -1.97 0.24 2.55; O 156: -2.56 -2.10 0.32; O 153: 0.94 -0.01 -3.21; O 151: -0.63 -2.53 -2.20; O 77: -2.33 2.53 -0.01; O 84: 0.52 -1.69 3.05; In 23: 1.77 2.81 1.46; Zn 68: -2.90 1.75 -1.78; O 88: -0.45 3.39 1.81; Ga 51: -3.80 -0.95 -0.44", "about_this_form": ["The perfect film here is a lower form of the cell, to which the search for this defect led."], "O": "atom 138", "is": "the most changed O within 4 Å", "neighbours_(and_how_many_O_each_metal_has)": "In at 2.12 Å (6 O), In at 2.15 Å (4 O), In at 2.22 Å (6 O), In at 2.33 Å (5 O)", "from_the_defect_Å": 2.38, "in_the_perfect_film": "In at 2.09 Å (6 O), In at 2.16 Å (5 O), In at 2.18 Å (5 O), In at 2.26 Å (7 O)", "moved_from_there_Å": 0.26, "initial-state_shift_in_r²SCAN_eV": 0.15, "of_which_the_change_from_the_perfect_film_eV": 0.43, "absorption_in_the_perfect_film": {"cross-section_in_Mb_at_every_0.5_eV_from_528_eV": {"r²SCAN, whole hole": "0.00 0.00 0.00 0.00 0.01 0.05 0.12 0.23 0.42 0.70 0.88 0.86 0.73 0.64 0.56 0.48 0.46 0.51 0.54 0.62 0.79 1.02 1.17 1.09 0.83 0.61 0.49 0.42 0.35 0.30 0.31 0.33 0.33 0.30 0.29 0.29 0.30 0.33 0.36 0.36 0.35", "r²SCAN, half a hole": "0.00 0.00 0.00 0.01 0.04 0.09 0.17 0.28 0.49 0.73 0.86 0.86 0.83 0.75 0.62 0.52 0.52 0.52 0.54 0.63 0.84 1.15 1.39 1.33 1.07 0.87 0.72 0.55 0.44 0.42 0.43 0.41 0.37 0.36 0.34 0.34 0.37 0.40 0.40 0.39 0.39", "LAK, whole hole": "0.00 0.00 0.00 0.00 0.02 0.05 0.12 0.23 0.42 0.67 0.82 0.82 0.74 0.66 0.56 0.47 0.45 0.48 0.51 0.60 0.77 1.00 1.12 1.03 0.79 0.58 0.47 0.41 0.34 0.30 0.31 0.32 0.32 0.30 0.29 0.29 0.30 0.33 0.36 0.35 0.35"}, "peaks_in_eV_(and_Mb)": {"r²SCAN, whole hole": "533.1 (0.90), 539.1 (1.17)", "r²SCAN, half a hole": "533.2 (0.88), 539.1 (1.40)", "LAK, whole hole": "533.2 (0.83), 539.0 (1.12)"}, "edge_eV": {"r²SCAN, whole hole": 531.56, "r²SCAN, half a hole": 531.4, "LAK, whole hole": 531.55}, "mean_energy_eV": {"r²SCAN, whole hole": 538.52, "r²SCAN, half a hole": 538.69, "LAK, whole hole": 538.53}}, "absorption_with_the_defect": {"cross-section_in_Mb_at_every_0.5_eV_from_528_eV": {"r²SCAN, whole hole": "0.00 0.00 0.00 0.00 0.02 0.10 0.27 0.39 0.43 0.63 0.85 0.82 0.67 0.63 0.69 0.66 0.57 0.55 0.59 0.63 0.70 0.87 1.03 0.98 0.78 0.57 0.45 0.38 0.33 0.28 0.27 0.28 0.31 0.31 0.28 0.27 0.28 0.30 0.31 0.32 0.32", "r²SCAN, half a hole": "0.00 0.00 0.00 0.02 0.09 0.23 0.37 0.40 0.49 0.69 0.87 0.86 0.76 0.77 0.78 0.70 0.61 0.62 0.65 0.69 0.80 1.03 1.27 1.26 0.99 0.77 0.62 0.49 0.39 0.35 0.36 0.38 0.37 0.34 0.33 0.32 0.33 0.34 0.35 0.35 0.34", "LAK, whole hole": "0.00 0.00 0.00 0.00 0.02 0.11 0.28 0.37 0.41 0.61 0.79 0.78 0.67 0.67 0.71 0.64 0.54 0.52 0.57 0.61 0.68 0.84 0.98 0.92 0.74 0.55 0.44 0.38 0.32 0.28 0.27 0.28 0.30 0.30 0.27 0.27 0.27 0.29 0.31 0.31 0.31"}, "peaks_in_eV_(and_Mb)": {"r²SCAN, whole hole": "533.2 (0.87), 535.1 (0.70), 539.1 (1.04), 544.2 (0.31)", "r²SCAN, half a hole": "533.2 (0.89), 539.2 (1.31)", "LAK, whole hole": "533.2 (0.82), 535.0 (0.71), 539.1 (0.99), 544.2 (0.30)"}, "edge_eV": {"r²SCAN, whole hole": 530.94, "r²SCAN, half a hole": 530.55, "LAK, whole hole": 530.91}, "mean_energy_eV": {"r²SCAN, whole hole": 538.19, "r²SCAN, half a hole": 538.25, "LAK, whole hole": 538.18}}, "change_from_the_perfect_film_eV": {"edge": {"r²SCAN, whole hole": -0.62, "r²SCAN, half a hole": -0.84, "LAK, whole hole": -0.64}, "mean energy": {"r²SCAN, whole hole": -0.33, "r²SCAN, half a hole": -0.44, "LAK, whole hole": -0.35}}, "run_times": ["r²SCAN ground state, with core levels and field gradients, in VASP, 2 runs (173 to 174 atoms): 468 to 835 s each on 16 vCPUs (AMD EPYC).", "r²SCAN single point with a core hole, and its absorption at that density, in VASP, 2 runs (173 to 174 atoms): 2,094 to 2,440 s each on 16 vCPUs (AMD EPYC).", "r²SCAN single point with half a core hole, and its absorption at that density, in VASP, 2 runs (173 to 174 atoms): 2,507 to 2,702 s each on 16 vCPUs (AMD EPYC).", "LAK single point with a core hole, and its absorption at that density, in VASP, 2 runs (173 to 174 atoms): 2,599 to 2,688 s each on 16 vCPUs (AMD EPYC, Intel Xeon).", "LAK ground state, with core levels and field gradients, in VASP, 2 runs (173 to 174 atoms): 804 to 1,143 s each on 16 vCPUs (AMD EPYC)."]}